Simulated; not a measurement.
{"formula": "CaSiO3", "space_group": "P-1", "property": "point defect", "of": {"defect": "C on O's site", "site": ["O", "2i", 0.4537, 0.6899, 0.8648]}, "method": {"name": "r²SCAN supercell at one k-point, searched from several starting structures in PBEsol, corrected for its size, and set against HSE06's band edges", "program": "VASP 6.6.1, with our DFT code for the band edges and the permittivity, and pydefect 0.10.1 for the correction", "known_error": "Twenty-four acceptors' levels were 0.26 eV from measured ones on average, and mostly too deep; formation energies were 0.5 eV off for Schottky and Frenkel pairs, nearly all in halides, and a like calculation of neutral oxygen vacancies was 0.8 eV off."}, "notes": ["The remaining notes are on the crystal's structure and ground state.", "A real form can lie above another if it is made at high pressure or temperature. DFT can also misrank two forms, as r²SCAN puts rutile above anatase, and hcp Co above bcc.", "The gap in r²SCAN is typically 20 to 30% too narrow, by our tests."], "caution": "Some of these results are doubtful; see the notes after them.", "structure": {"cell": {"a": 6.654, "b": 6.696, "c": 9.274, "alpha": 69.76, "beta": 83.46, "gamma": 75.98}, "sites": [["Ca", "2i", 0.074, 0.4217, 0.3353], ["Ca", "2i", 0.2378, 0.2553, 0.0006], ["Ca", "2i", 0.4098, 0.768, 0.3525], ["Si", "2i", 0.0432, 0.0218, 0.6986], ["Si", "2i", 0.2704, 0.7737, 0.9844], ["Si", "2i", 0.3929, 0.6609, 0.7063], ["O", "2i", 0.0428, 0.7306, 0.4037], ["O", "2i", 0.1282, 0.6002, 0.0602], ["O", "2i", 0.1367, 0.0044, 0.8627], ["O", "2i", 0.1394, 0.1107, 0.2641], ["O", "2i", 0.2454, 0.9011, 0.6133], ["O", "2i", 0.2677, 0.471, 0.7432], ["O", "2i", 0.3858, 0.8434, 0.0947], ["O", "2i", 0.4124, 0.3836, 0.4058], ["O", "2i", 0.4537, 0.6899, 0.8648]], "relaxed_in": "r²SCAN", "starting_structure": "a measured one from the Crystallography Open Database"}, "values": {"stable_charges": null, "transition_levels": null, "formation_energy_with_fermi_level_at_valence_band_top_eV": null, "formation_energy_with_fermi_level_in_mid_gap_eV": null}, "ground_state": {"method": "r²SCAN", "program": "our DFT code", "energy_above_hull_meV_per_atom": 14, "magnetic_order": "none"}, "notes_on_the_results": {"notes": ["Charges from +4 to −2 were calculated, in a supercell of 90 atoms whose images lie 10.5 Å apart. There, at one mean-value k-point, away from Γ, VASP relaxed 133 defect structures with PBEsol, and then, with r²SCAN, the best at each charge that the defect held. A relaxation stops, often at its first step in the second functional, once it is predicted to gain under 4 meV more in the first or 8 meV in the second, and that gain is counted. One that runs out of steps may have up to 50 meV left. The size correction (after Kumagai and Oba) uses a static permittivity of 7.9 to 9.8 by axis. Each of three sites of O had its own search through the charges. The numbers here are for the site O9, on which the defect costs least in PBEsol at a charge of −2. Of the nine sites that O has, only three were calculated.", "The band edges are HSE06's, by our DFT code, 6.6 eV apart. Aligned by the mean electrostatic potential, HSE06's valence-band top lies 0.81 eV below r²SCAN's, and its conduction-band bottom 0.24 eV above r²SCAN's, whose gap is 5.55 eV with the supercell's settings. Unless it is said below, a deep level stays put while those edges move, so its depth changes by that edge's shift.", "The defect's levels aren't settled, since at a charge of +4 the whole cell rearranged. Started from the same rearrangement, the perfect supercell gains nothing that matters in PBEsol, so the rearrangement is the defect's own, and reaches too far for this cell.", "The study goes on without counting those runs of the defect, so none of the numbers below is settled. As the Fermi level rises through the gap, the defect's charge goes from +4 to +1, then −1, then −2. (+4/+1) lies 1.53 eV above the valence-band top and 5.07 eV below the conduction-band bottom. It takes more than one electron at once (negative U), and there the charge +3 lies 1.12 eV higher and +2 lies 0.26 eV higher. (+1/−1) lies 3.27 eV above the valence-band top and 3.33 eV below the conduction-band bottom. It takes more than one electron at once, but there the charge 0 lies 0.03 eV higher, so near that a negative U isn't shown. (−1/−2) lies 3.93 eV above the valence-band top and 2.66 eV below the conduction-band bottom.", "At a charge of −2, it has 3 Si at 1.77 to 1.83 Å and 1 Ca at 2.66 Å, where O had 2 Si at 1.65 to 1.68 Å and 1 Ca at 2.68 Å, and lies 0.4 Å off the site, and one Si atom has moved 0.9 Å towards the defect's site. At a charge of −1, with one unpaired electron and 72% of the atoms' spin on one C, it has 2 Si at 1.78 to 1.80 Å and 1 Ca at 2.52 Å, where O had 2 Si at 1.65 to 1.68 Å and 1 Ca at 2.68 Å. At a charge of +1, with one unpaired electron and 67% of the atoms' spin on one C, it has 1 O at 1.44 Å and 1 Si at 1.85 Å, where O had 2 Si at 1.65 to 1.68 Å (of which 1 Si is now 1.90 Å away), and lies 0.4 Å off the site, and one O atom has moved 1.1 Å towards the defect's site. At a charge of +4, it has 2 O at 1.22 to 1.38 Å, where O had 2 Si at 1.65 to 1.68 Å (of which 2 Si are now 1.86 to 3.44 Å away), and lies 0.9 Å off the site, and one Si atom has moved 1.7 Å off its site.", "Formation energy, not settled: 4.09 eV with the Fermi level in mid-gap (−3.72 eV at the valence-band top and −1.87 eV at the conduction-band bottom), under the conditions of growth that favour the defect most, with chemical potentials, counted from the elements at 0 K, of 0.00 eV for C and −4.33 eV for O, in equilibrium with elemental C, solid Ca₃Si₂O₇ from the Materials Project and solid SiC from the Materials Project. Where the energy is below zero, the defect would form until it had moved the Fermi level.", "At a charge of +1 the defect can capture an electron from the conduction-band bottom, which frees 3.30 eV. Its luminescence isn't settled, since its levels aren't, so these numbers are only for information. The atoms then move, by 2.2 amu^½ Å in mass-weighted distance, and give 1.35 eV to phonons, so the emission peaks at 1.96 eV. Of that relaxation, 0.46 eV is the correction for the cell's size, mostly for the ions' polarisation beyond it. The motion and its forces are only those within the cell. By the forces that set off that motion, the phonons' mean energy is 90 meV, and so the Huang–Rhys factor is 15. That makes the band 0.82 eV wide at half its height in the cold, and 0.85 eV at 300 K. The two states' parabolas cross 0.71 eV up, which is the classical barrier to capture without light. Any error in HSE06's gap passes into these energies. This capture is at the level (+1/0), 3.29 eV above the valence-band top and 3.30 eV below the conduction-band bottom. That isn't among the levels above, since the state at a charge of 0 misses being stable by 0.03 eV where it comes nearest. In that state, it has 1 O at 1.56 Å and 2 Si at 1.80 to 1.84 Å, where O had 2 Si at 1.65 to 1.68 Å, and lies 0.4 Å off the site, and one O atom has moved 1.0 Å towards the defect's site.", "At a charge of +4 at least one starting structure didn't settle, or rearranged the whole cell, and is left out.", "The levels on the other sites are only for information, and are from r²SCAN's energies, counted from HSE06's valence-band top. On O8 it costs 1.43 eV more in mid-gap, and has (+4/+3) at 1.79 eV; (+3/+1) at 2.87 eV; (+1/0) at 2.92 eV; (0/−1) at 2.96 eV; (−1/−2) at 5.35 eV. On O2 it costs 0.45 eV more in mid-gap, and has (+4/+3) at 1.36 eV; (+3/0) at 2.19 eV; (0/−1) at 4.49 eV; (−1/−2) at 5.53 eV.", "These further numbers aren't settled. Another state at a charge of +4 isn't counted, since the whole cell rearranged. If it is counted, then by r²SCAN's own states, at +4, +3, +2, +1, 0, −1 and −2, (+4/+1) lies 1.73 eV above the valence-band top.", "No charge more positive than +4 was calculated, though it may reach one, so a level may be missing, and the formation energy too high. Only the nearest neighbours are listed, so longer bonds may be left out. An element's sites are numbered in the order in which the structure lists them.", "The remaining notes are on the crystal's structure and ground state.", "The crystal lies 14 meV per atom above another structure of this formula, a measured one (COD 9005777) in space group P-1 too but with its atoms arranged differently."]}, "run_times": {"this_property": ["Our DFT code, r²SCAN single point (30 atoms, 32 k-points): 10 s on 16 vCPUs (AMD EPYC).", "Our DFT code, HSE06 single point with band energies (30 atoms, 18 k-points, bands at 6 k-points): 2.8 min on 16 vCPUs (AMD EPYC).", "Our DFT code, r²SCAN single point with band energies (30 atoms, 60 k-points, bands at 4 k-points): 13 s on 16 vCPUs (AMD EPYC).", "Our DFT code, r²SCAN DFPT Γ-point phonons, permittivity and Born charges with their ground state (30 atoms, 32 k-points, further k-points of its own for the field's response): 1.9 min on 16 vCPUs (AMD EPYC).", "pydefect, finite-size charge corrections, 129 runs: 2 to 4 s each on 4 vCPUs, summing to 5.4 min.", "Its runs, timed or not, include those on the perfect crystal, and any on an element, but not those behind its hull of competing phases."]}}